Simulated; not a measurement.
{"formula": "CuVO3", "space_group": "Im-3", "property": "Bader charges", "method": {"name": "r²SCAN, with Bader's analysis of the density", "program": "our DFT code", "known_error": "In our tests on over 100 crystals, our DFT code's and VASP's mean charges of an element differed by 0.01 e in the median, and by about 0.3 e at most, in perchlorates, where our DFT code's match a calculation with all the electrons."}, "notes": ["Sites are numbered by element in the order of the structure's list, and are given only where an element's atoms differ by 0.05 e or more.", "A Bader charge is not an oxidation state: in a salt it's usually smaller, and in an alloy it also counts how the atoms share the space.", "Our own script averages the atoms' charges, and gives any maximum of the density on a bond between two like atoms of a non-metal or metalloid to those atoms.", "Electrons between the atoms, as in an electride, count as an atom's unless the density has a maximum there.", "The remaining notes are on the crystal's structure and ground state.", "A real form can lie above another if it is made at high pressure or temperature. DFT can also misrank two forms, as r²SCAN puts rutile above anatase, and hcp Co above bcc.", "r²SCAN binds monovalent Cu in oxides too weakly against divalent Cu and the metal, by about 0.1 eV for each Cu atom in our test against measurement. So it makes Cu₂O unstable against CuO and Cu, though the real one is stable.", "Without a U, r²SCAN can turn an insulating oxide or halide with moments into a metal.", "r²SCAN can give a metal moments that are too large, or that the real one lacks, and can choose the wrong order."], "caution": "The crystal's structure or ground state is in some doubt; see the notes after the results.", "structure": {"cell": {"a": 7.217}, "sites": [["Cu", "2a", 0, 0, 0], ["Cu", "6b", 0, 0.5, 0.5], ["V", "8c", 0.25, 0.25, 0.25], ["O", "24g", 0, 0.1847, 0.3023]], "relaxed_in": "r²SCAN", "starting_structure": "a calculated one from the Materials Project"}, "values": {"mean_charges_e": {"Cu": 1.09, "V": 2.25, "O": -1.11}, "charges_of_unlike_sites_e": {"Cu1": 0.91, "Cu2": 1.15}, "mean_basin_volumes_Å3": {"Cu": 9.5, "V": 6.5, "O": 10.3}}, "ground_state": {"method": "r²SCAN", "program": "our DFT code", "energy_above_hull_meV_per_atom": 75, "magnetic_order": "ferrimagnetic"}, "notes_on_the_results": {"notes": ["The remaining notes are on the crystal's structure and ground state.", "The crystal lies 75 meV per atom above another structure of this formula, one from the Materials Project in space group R-3."]}, "run_times": {"this_property": ["Our DFT code, r²SCAN single point with Bader charges (20 atoms, 8×8×8 k-mesh, spin-polarised): 28 s on 16 vCPUs (Intel Xeon)."]}}